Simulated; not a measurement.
{"formula": "YPdAl4Ge2", "space_group": "R-3m", "property": "electron–phonon coupling and superconductivity", "method": {"name": "Harmonic phonons and their coupling to the electrons by linear response in r²SCAN, without spin–orbit coupling, and then the isotropic Eliashberg equations, with an assumed μ* of 0.13, the conventional value (arXiv:cond-mat/9604124), which we take at the phonons' root mean square energy", "program": "dft", "known_error": "In our tests on 39 superconductors it gave 0.3 to 5.5 times the measured transition temperature, and typically 1.3 times, on 20 its λ was typically 1.5 times the value inferred from experiment, and a few metals that hardly superconduct, or don't, got transitions of up to 12 K."}, "notes": ["The mesh of phonons stands for a supercell 14 Å wide. The electrons' smearing of 0.4 eV, with which the phonons were calculated, can hide a weak charge-density wave. For the sums over the Fermi surface, the phonons and their coupling were interpolated onto a much denser mesh.", "With an eighth of the points on the mesh for the Fermi surface, λ comes out within 1%. The full mesh's density of states is within 3% of the converged one. The phonons' own mesh wasn't refined. At q = (0, 0, 1.5) and q = (0.5, 0, 0.5) in the reciprocal axes of the cell that is given, where a distortion would double the primitive cell, the phonons are merely interpolated, so an instability there could be missed.", "A transition temperature of zero means that none was found down to 0.1 K."], "values": {"electron_phonon_coupling_lambda": 0.23, "lambda_by_the_element_that_moves": {"Y": 0.03, "Pd": 0.03, "Al": 0.11, "Ge": 0.06}, "three_lowest_branches_share_of_lambda_percent": 16, "most_strongly_coupled_share_of_the_zone_that_gives_half_of_lambda_percent": 38, "superconducting_temperature_K": 0.0, "superconducting_temperature_at_other_mu_star_K": {"0.10": 0, "0.16": 0}, "superconducting_temperature_anisotropic_K": 0.0, "sommerfeld_coefficient_with_phonon_enhancement_mJ_per_K2_per_mol_of_formula_units": 4.6, "states_of_both_spins_at_fermi_level_per_eV_per_atom": 0.2, "plasma_energy_eV": 3.7, "root_mean_square_fermi_speed_1e6_m_per_s": 0.72, "coupling_weighted_logarithmic_mean_phonon_energy_meV": 21, "coupling_weighted_root_mean_square_phonon_energy_meV": 26, "lambda_times_mean_square_phonon_energy_meV2": 160, "phonon_energy_below_which_half_of_lambda_lies_meV": 21, "highest_phonon_energy_meV": 45}, "structure": {"cell": {"a": 4.146, "c": 31.274}, "sites": [["Y", "3a", 0, 0, 0], ["Pd", "3b", 0, 0, 0.5], ["Al", "6c", 0, 0, 0.1917], ["Al", "6c", 0, 0, 0.4196], ["Ge", "6c", 0, 0, 0.2776]], "relaxed_in": "r²SCAN", "starting_structure": "a calculated one, made by putting other elements into a structure from the Materials Project or the Crystallography Open Database and relaxing it with the learned potential PET-OMat"}, "ground_state": {"method": "r²SCAN", "program": "dft", "energy_above_hull_meV_per_atom": 0, "magnetic_order": "none"}, "run_times": {"this_property": ["r²SCAN single point, 2 runs (8 atoms): 8 s (100 k-points) and 11 s (722 k-points) on 4 vCPUs (Intel Xeon).", "r²SCAN relaxation (8 atoms, 338 k-points, 3 steps): 5 s on 16 vCPUs (Intel Xeon).", "r²SCAN DFPT electron–phonon coupling with its ground state, Boltzmann resistivity and Eliashberg equations (8 atoms, 128 k-points, 16-point q-mesh, 3,456-point fine k- and q-mesh): 6.5 min on 60 vCPUs (Intel Xeon).", "Together these used 6.6 vCPU-hours."]}}